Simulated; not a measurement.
{"subject": "4H-SiC with N on 6.25% of the Si sites (3.0×10²¹ cm⁻³)", "series": ["Dopants on 6.25% of the Si sites of 4H-SiC (3.0×10²¹ cm⁻³)", "N on Si in 4H-SiC"], "host": {"name": "4H-SiC", "space_group": "P6_3mc", "conventional_vectors_ang": {"a": [1.539, -2.665, 0.0], "b": [-3.078, 0.0, 0.0], "c": [0.0, 0.0, -10.077]}, "about": "Its lattice was relaxed beforehand in our DFT code, with r²SCAN.", "conduction_edge_at": "M", "valence_edge_at": "Γ"}, "cell": {"about": "One neutral dopant in a periodic cell with the undoped lattice, so the dopants form an ordered array, all of them substitutional, with no pairs, clusters or compensating defects. It doesn't show whether so much can be dissolved, or how much of it would be active in a real sample. In particular, one neutral dopant can't form a negative DX centre by taking another's electron.", "formula": "Si15C16N", "nearest_dopants_apart_ang": 6.2, "vectors_ang": [[6.156, 0.0, 0.0], [-3.078, 5.331, 0.0], [0.0, 0.0, 10.077]]}, "structure": {"method": "r²SCAN in VASP 6.6.1 (our patched build), on a k-mesh of 4×4×4, shifted off Γ, with our own optimiser. PBEsol first relaxed 12 starts with no symmetry in a cell of 72 atoms: the dopant on each of the 2 distinct sites, and on the best one or two, with its neighbours moved out or in, with a bond broken in either of two ways, and shaken. r²SCAN then relaxed the lowest few there, each with the symmetry that it nearly had, and the best once more with no symmetry and a bond stretched. The lowest, and up to three others that might be lower at this concentration, were then relaxed in this cell. A form with less symmetry is taken only if it's lower by about 0.03 eV. In r²SCAN, a dopant whose valence differs from the replaced atom's began with a moment, and unless one is given lost it, or was lower without it. A hybrid's own relaxation, which wasn't run, might trap a carrier that this leaves free.", "site": "Si 2a, beside 4 C (quasi-cubic)", "point_group": "m", "keeps_the_site's_symmetry": false, "dopant's_move_ang": 0.3, "bonds_ang": ["C 1.570", "C 1.585", "C 1.585", "C 2.550"], "moment_bohr_magnetons": 1.0, "the_replaced_atom's_bonds_ang": ["C 1.883", "C 1.883", "C 1.883", "C 1.889"], "atoms_near_the_dopant_ang": ["N 0.000 0.000 0.000", "C 0.148 0.086 1.561", "C 0.179 -1.438 -0.642", "C -1.156 0.874 -0.642", "C 2.079 1.200 -0.861", "Si -2.825 0.124 -0.128", "Si -1.305 -2.509 -0.128", "Si -1.358 -0.784 2.363", "Si 1.728 -0.768 2.329", "Si 0.199 1.881 2.329", "Si 0.234 -1.580 -2.609", "Si -1.251 0.992 -2.609"], "other_forms": [{"energy_over_it_eV": 0.13, "site": "Si 2b, beside 4 C (hexagonal)", "point_group": "m", "keeps_the_site's_symmetry": false, "dopant's_move_ang": 0.29, "bonds_ang": ["C 1.592", "C 1.610", "C 1.610", "C 2.461"], "moment_bohr_magnetons": 0.91}, {"energy_over_it_eV": 0.25, "site": "Si 2a, beside 4 C (quasi-cubic)", "point_group": "3m", "keeps_the_site's_symmetry": true, "dopant's_move_ang": 0.07, "bonds_ang": ["C 1.646", "C 1.859", "C 1.859", "C 1.859"]}, {"energy_over_it_eV": 0.66, "site": "Si 2b, beside 4 C (hexagonal)", "point_group": "3m", "keeps_the_site's_symmetry": true, "dopant's_move_ang": 0.19, "bonds_ang": ["C 1.730", "C 1.730", "C 1.730", "C 2.228"], "moment_bohr_magnetons": 0.87}], "notes": ["Another site or form lies close, and the other methods might prefer it."]}, "lattice_strain": {"method": "r²SCAN in VASP 6.6.1 (our patched build): the doped cell's stress, less the undoped cell's and corrected for the plane waves' cutoff and the forces left on its atoms, over the host's stiffness. This is the strain that would free the cell, to first order, averaged over the dopant's orientations. It includes the free carriers' own effect. The bands below are at the undoped lattice, and the gap's further change is the undoped host's under this strain, in r²SCAN.", "known_error": "Against measured lattices, for 17 dopants in Si, Ge, diamond, GaAs, GaSb and two oxides, the median error in the strain over the dopants' density was 0.25 Å³, or 9%, with every sign right, which passed our check. In those oxides, Nb's in SrTiO₃ was 1% too large, and Sn's in In₂O₃ 37% too small. It has no layered host.", "mean_linear_strain_percent": -0.52, "by_axis_percent": {"across c": -0.279, "along c": -1.002}, "linear_strain_over_the_dopants'_density_ang3": -1.72, "gap's_further_change_eV": 0.052}, "bands": {"method": "Each method is a self-consistent run in VASP 6.6.1 (our patched build) on the structure above, with a Gaussian smearing of 0.08 eV and no spin–orbit coupling. Our own script unfolds its orbitals by projecting them on the host's Bloch states. A doped cell's band edge is where most of the weight of the host's edge state has gone, so the dopant's own states may lie in the gap beyond it. Where the dopant splits degenerate states, an edge or valley is the mean of those that fold onto one k-point of the cell. Changes are from the same cell with no dopant, and an edge's own shift is against the mean potential at the cores of the host's atoms beyond the dopant's neighbours. A share on an atom is that of the weight within all the atoms' spheres. Carriers count as free where over half of their orbital (or 35%, if that gives a whole number of them) lies on the host's few states nearest the edge, or nearly all on its nearest dozen, and the edge itself holds some. Two filled orbitals that share one such state evenly count as one. The plane waves reach 430 eV, with the PAW files C_GW, N_GW and Si_GW. Levels are from the doped cell's valence edge, and their ranges are over the k-points that were run. The dopant's own are the states with over a quarter of their weight on it, within the energies that were looked at. For these levels, an edge that isn't well defined is taken as the undoped cell's, aligned by the potential at the cores, or, in a cell with no free carriers or partly filled band, as its lowest empty level, if that is higher.", "known_error": "Which of a dopant's carriers are bound, and its own levels, weren't checked against measurements, and one dopant in a cell can't be a mixture of charge states. Mo on 6.25% of In₂O₃'s In sites has no free electrons here in HSE06, though measured Mo-doped films have 2 to 5×10²⁰ cm⁻³. In our tests on F in ZnO and Al in Si, a cutoff of 620 eV with finer grids moved the meta-GGAs' change of gap, Fermi level and mass by at most 1%. For Al in 54 atoms of Si, a finer k-mesh moved HSE06's by 3%, 1% and under 1%. The array's shape matters. For 147 dopants in two shapes of cell, scaled to one concentration, r²SCAN's change of gap differed by a median of 0.012 eV (28% of it), and for one in ten by over 0.04 eV, or more than its own size.", "HSE06, a screened hybrid": {"k_mesh": "3×3×3, through Γ", "spin": "It was started with a moment, and the array's moments are all parallel. An edge's level is the two spins' mean.", "outcome": "It gives no free carriers.", "moment_bohr_magnetons": {"cell": 1.0, "in_the_dopant's_sphere": 0.35, "in_its_neighbours'": 0.21}, "undoped_gap_eV": 3.137, "conduction_edge": {"shift_eV": 0.172, "weight_kept_percent": 90, "on_the_dopant_percent": 1.6, "split_in_the_minority_spin_between": [{"shift_eV": 0.043, "weight_percent": 28}, {"shift_eV": 0.157, "weight_percent": 25}, {"shift_eV": 0.25, "weight_percent": 27}], "minority_spin_over_majority_eV": 0.032}, "valence_edge": {"note": "It isn't well defined, since the dopant spreads its weight over levels that lie well apart.", "split_in_the_minority_spin_between": [{"shift_eV": -0.333, "weight_percent": 15}, {"shift_eV": -0.154, "weight_percent": 9}, {"shift_eV": -0.004, "weight_percent": 46}, {"shift_eV": 1.741, "weight_percent": 13}]}, "gap_between_the_cell's_filled_and_empty_bands_at_the_k_points_run_eV": 0.745, "impurity_bands_in_the_gap": [{"spin": "minority", "range_at_its_few_k_points_eV": [-0.28, 0.84], "on_the_dopant_percent": 14, "on_its_neighbours_percent": 39, "can_hold_electrons": 1}, {"spin": "majority", "range_at_its_few_k_points_eV": [0.47, 1.0], "on_the_dopant_percent": 28, "on_its_neighbours_percent": 38, "can_hold_electrons": 1}, {"spin": "minority", "range_at_its_few_k_points_eV": [1.74, 2.77], "on_the_dopant_percent": 40, "on_its_neighbours_percent": 28, "can_hold_electrons": 1}], "dopant's_own_levels": [{"shell": "p", "spin": "majority", "range_at_its_few_k_points_eV": [0.59, 1.0], "on_the_dopant_percent": 30}, {"shell": "p", "spin": "minority", "range_at_its_few_k_points_eV": [2.18, 2.36], "on_the_dopant_percent": 40}], "energies_looked_at_eV": [-1.1, 6.6], "notes": ["Its k-mesh is too coarse to give a wide band's mean level or filling, and may part one such band into several entries."]}, "r²SCAN, a meta-GGA": {"k_mesh": "6×6×6, shifted off Γ", "spin": "It was started with a moment, and the array's moments are all parallel. An edge's level is the two spins' mean.", "outcome": "It gives no free carriers.", "moment_bohr_magnetons": {"cell": 1.0, "in_the_dopant's_sphere": 0.34, "in_its_neighbours'": 0.21}, "undoped_gap_eV": 2.605, "conduction_edge": {"shift_eV": 0.156, "weight_kept_percent": 89, "on_the_dopant_percent": 1.9, "split_in_the_minority_spin_between": [{"shift_eV": 0.022, "weight_percent": 28}, {"shift_eV": 0.14, "weight_percent": 24}, {"shift_eV": 0.244, "weight_percent": 28}], "minority_spin_over_majority_eV": 0.029}, "valence_edge": {"note": "It isn't well defined, since the dopant spreads its weight over levels that lie well apart.", "split_in_the_minority_spin_between": [{"shift_eV": -0.33, "weight_percent": 13}, {"shift_eV": -0.159, "weight_percent": 10}, {"shift_eV": 0.003, "weight_percent": 46}, {"shift_eV": 1.334, "weight_percent": 17}]}, "gap_between_the_cell's_filled_and_empty_bands_at_the_k_points_run_eV": 0.29, "impurity_bands_in_the_gap": [{"spin": "minority", "mean_eV": 0.18, "range_eV": [-0.58, 0.73], "filled_percent": 100, "on_the_dopant_percent": 14, "on_its_neighbours_percent": 39, "can_hold_electrons": 1}, {"spin": "majority", "mean_eV": 0.76, "range_eV": [0.47, 1.04], "filled_percent": 100, "on_the_dopant_percent": 32, "on_its_neighbours_percent": 36, "can_hold_electrons": 1}, {"spin": "minority", "mean_eV": 1.73, "range_eV": [1.33, 2.15], "filled_percent": 0, "on_the_dopant_percent": 40, "on_its_neighbours_percent": 29, "can_hold_electrons": 1}], "dopant's_own_levels": [{"shell": "p", "lies": "in the gap", "spin": "majority", "mean_eV": 0.77, "range_eV": [0.47, 1.04], "filled_percent": 100, "on_the_dopant_percent": 32}, {"shell": "p", "lies": "in the gap", "spin": "minority", "mean_eV": 1.73, "range_eV": [1.33, 2.15], "filled_percent": 0, "on_the_dopant_percent": 40}], "energies_looked_at_eV": [-1.2, 5.9]}, "TASK, a meta-GGA made for band gaps": {"k_mesh": "6×6×6, shifted off Γ", "spin": "It was started with a moment, and the array's moments are all parallel. An edge's level is the two spins' mean.", "outcome": "It gives no free carriers.", "moment_bohr_magnetons": {"cell": 1.0, "in_the_dopant's_sphere": 0.39, "in_its_neighbours'": 0.19}, "undoped_gap_eV": 2.955, "conduction_edge": {"shift_eV": 0.17, "weight_kept_percent": 89, "on_the_dopant_percent": 2.2, "split_in_the_minority_spin_between": [{"shift_eV": -0.006, "weight_percent": 26}, {"shift_eV": 0.143, "weight_percent": 24}, {"shift_eV": 0.271, "weight_percent": 29}], "minority_spin_over_majority_eV": 0.032}, "valence_edge": {"note": "It isn't well defined, since the dopant spreads its weight over levels that lie well apart.", "split_in_the_minority_spin_between": [{"shift_eV": -0.343, "weight_percent": 14}, {"shift_eV": -0.147, "weight_percent": 9}, {"shift_eV": 0.026, "weight_percent": 46}, {"shift_eV": 1.457, "weight_percent": 17}]}, "gap_between_the_cell's_filled_and_empty_bands_at_the_k_points_run_eV": 0.321, "impurity_bands_in_the_gap": [{"spin": "minority", "mean_eV": 0.17, "range_eV": [-0.64, 0.73], "filled_percent": 100, "on_the_dopant_percent": 12, "on_its_neighbours_percent": 40, "can_hold_electrons": 1}, {"spin": "majority", "mean_eV": 0.84, "range_eV": [0.53, 1.13], "filled_percent": 100, "on_the_dopant_percent": 32, "on_its_neighbours_percent": 36, "can_hold_electrons": 1}, {"spin": "minority", "mean_eV": 1.85, "range_eV": [1.46, 2.26], "filled_percent": 0, "on_the_dopant_percent": 41, "on_its_neighbours_percent": 29, "can_hold_electrons": 1}], "dopant's_own_levels": [{"shell": "p", "lies": "in the gap", "spin": "majority", "mean_eV": 0.85, "range_eV": [0.53, 1.13], "filled_percent": 100, "on_the_dopant_percent": 32}, {"shell": "p", "lies": "in the gap", "spin": "minority", "mean_eV": 1.85, "range_eV": [1.46, 2.26], "filled_percent": 0, "on_the_dopant_percent": 41}], "energies_looked_at_eV": [-1.1, 6.6]}, "LAK, a meta-GGA made for gaps and bonding": {"k_mesh": "6×6×6, shifted off Γ", "spin": "It was started with a moment, and the array's moments are all parallel. An edge's level is the two spins' mean.", "outcome": "It gives no free carriers.", "moment_bohr_magnetons": {"cell": 1.0, "in_the_dopant's_sphere": 0.35, "in_its_neighbours'": 0.21}, "undoped_gap_eV": 3.008, "conduction_edge": {"shift_eV": 0.149, "weight_kept_percent": 90, "on_the_dopant_percent": 2.0, "split_in_the_minority_spin_between": [{"shift_eV": -0.013, "weight_percent": 27}, {"shift_eV": 0.119, "weight_percent": 23}, {"shift_eV": 0.244, "weight_percent": 28}], "minority_spin_over_majority_eV": 0.029}, "valence_edge": {"note": "It isn't well defined, since the dopant spreads its weight over levels that lie well apart.", "split_in_the_minority_spin_between": [{"shift_eV": -0.328, "weight_percent": 15}, {"shift_eV": -0.147, "weight_percent": 8}, {"shift_eV": 0.006, "weight_percent": 46}, {"shift_eV": 1.398, "weight_percent": 16}]}, "gap_between_the_cell's_filled_and_empty_bands_at_the_k_points_run_eV": 0.26, "impurity_bands_in_the_gap": [{"spin": "minority", "mean_eV": 0.23, "range_eV": [-0.56, 0.79], "filled_percent": 100, "on_the_dopant_percent": 15, "on_its_neighbours_percent": 39, "can_hold_electrons": 1}, {"spin": "majority", "mean_eV": 0.85, "range_eV": [0.55, 1.14], "filled_percent": 100, "on_the_dopant_percent": 32, "on_its_neighbours_percent": 37, "can_hold_electrons": 1}, {"spin": "minority", "mean_eV": 1.89, "range_eV": [1.4, 2.31], "filled_percent": 0, "on_the_dopant_percent": 40, "on_its_neighbours_percent": 31, "can_hold_electrons": 1}], "dopant's_own_levels": [{"shell": "p", "lies": "in the gap", "spin": "majority", "mean_eV": 0.86, "range_eV": [0.55, 1.14], "filled_percent": 100, "on_the_dopant_percent": 33}, {"shell": "p", "lies": "in the gap", "spin": "minority", "mean_eV": 1.89, "range_eV": [1.4, 2.31], "filled_percent": 0, "on_the_dopant_percent": 40}], "energies_looked_at_eV": [-1.1, 6.3]}, "agreement": "The methods agree on the number of free carriers."}, "run_times": ["PBEsol relaxation of a doped cell in VASP, 12 runs (72 atoms): 264 to 1,174 s each on 8 vCPUs (AMD EPYC, Intel Xeon).", "r²SCAN relaxation of a doped cell in VASP, 6 runs (72 atoms): 530 to 2,357 s each on 32 vCPUs (AMD EPYC, Intel Xeon).", "r²SCAN relaxation of a doped cell in VASP, 4 runs (32 atoms): 364 to 867 s each on 16 vCPUs (AMD EPYC, Intel Xeon).", "r²SCAN stress of the doped cell in VASP (32 atoms): 1,022 s on 16 vCPUs (AMD EPYC).", "r²SCAN stress of the undoped cell in VASP (32 atoms): 356 s on 8 vCPUs (AMD EPYC).", "r²SCAN bands of the doped cell in VASP (32 atoms): 610 s on 32 vCPUs (AMD EPYC).", "r²SCAN bands of the undoped cell in VASP (32 atoms): 197 s on 16 vCPUs (AMD EPYC).", "TASK bands of the doped cell in VASP (32 atoms): 663 s on 32 vCPUs (AMD EPYC).", "TASK bands of the undoped cell in VASP (32 atoms): 255 s on 16 vCPUs (AMD EPYC).", "LAK bands of the doped cell in VASP (32 atoms): 556 s on 32 vCPUs (AMD EPYC).", "LAK bands of the undoped cell in VASP (32 atoms): 255 s on 16 vCPUs (AMD EPYC).", "HSE06 bands of the doped cell in VASP (32 atoms): 1,914 s on 32 vCPUs (AMD EPYC).", "HSE06 bands of the undoped cell in VASP (32 atoms): 1,070 s on 32 vCPUs (Intel Xeon)."]}